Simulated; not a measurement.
{"formula": "C5H3BrO2", "space_group": "P2_1/c", "property": "Bader charges", "method": {"name": "r²SCAN+rVV10, with Bader's analysis of the density", "program": "our DFT code", "known_error": "In our tests on over 100 crystals, our DFT code's and VASP's mean charges of an element differed by 0.01 e in the median, and by about 0.3 e at most, in perchlorates, where our DFT code's match a calculation with all the electrons."}, "notes": ["Sites are numbered by element in the order of the structure's list, and are given only where an element's atoms differ by 0.05 e or more.", "A Bader charge is not an oxidation state: in a salt it's usually smaller, and in an alloy it also counts how the atoms share the space.", "Our own script averages the atoms' charges, and gives any maximum of the density on a bond between two like atoms of a non-metal or metalloid to those atoms.", "The remaining notes are on the crystal's structure and ground state.", "In a crystal of molecules, the gap in r²SCAN+rVV10 was typically 35 to 45% narrower than by G₀W₀ in our tests."], "values": {"mean_charges_e": {"C": 0.4, "H": 0.14, "O": -1.19, "Br": -0.02}, "charges_of_unlike_sites_e": {"C1": 0.0, "C2": 0.0, "C3": 1.46, "C4": -0.04, "C5": 0.56, "O1": -1.23, "O2": -1.14}, "mean_basin_volumes_Å3": {"C": 9.4, "H": 5.7, "O": 16.1, "Br": 33.0}}, "structure": {"cell": {"a": 7.93, "b": 5.863, "c": 13.121, "beta": 121.91}, "sites": [["C", "4e", 0.1361, 0.2416, 0.4821], ["C", "4e", 0.1666, 0.0954, 0.4131], ["C", "4e", 0.2155, 0.1959, 0.6065], ["C", "4e", 0.2746, 0.6088, 0.9639], ["C", "4e", 0.3505, 0.6533, 0.0813], ["H", "4e", 0.0521, 0.1024, 0.9448], ["H", "4e", 0.1108, 0.1333, 0.3197], ["H", "4e", 0.4369, 0.6988, 0.6304], ["O", "4e", 0.2014, 0.1886, 0.1785], ["O", "4e", 0.324, -0.007, 0.6506], ["Br", "4e", 0.3087, 0.6885, 0.3648]], "relaxed_in": "r²SCAN+rVV10", "starting_structure": "a measured one from the Crystallography Open Database"}, "ground_state": {"method": "r²SCAN+rVV10", "program": "our DFT code", "energy_above_hull_meV_per_atom": 326, "magnetic_order": "none"}, "notes_on_the_results": {"notes": ["The remaining notes are on the crystal's structure and ground state.", "Its volume ends 6% smaller than in the measured structure from which it began. The calculation leaves out thermal and zero-point expansion.", "Another structure of this formula, a measured one (COD 4027137) in space group Pna2_1, made of separate C₅H₃O₂Br molecules whose atoms are bonded differently, lies 10 meV per atom below the crystal."]}, "run_times": {"this_property": ["Our DFT code, r²SCAN+rVV10 single point with Bader charges (44 atoms, 80 k-points): 28 s on 16 vCPUs (Intel Xeon)."]}}